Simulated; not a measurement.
{"material": "amorphous Nb₀.₅Sn₀.₅O₁.₃₇N₀.₅₉ on GaN", "family": "amorphous insulators on GaN and silicon carbide", "design": {"channel": "GaN", "host": "Sn", "guest": "Nb", "share": 0.5, "nitrogen": 0.3}, "what": "one cell of amorphous Nb₀.₅Sn₀.₅O₁.₃₇N₀.₅₉", "formula": "Nb18Sn18N22O48", "method": "Quenched from the melt with the learned potential PET-MAD, which also gave the vibrations, and relaxed with its cell in r²SCAN (our DFT code). The gap with vibrations is from one snapshot, so its difference from the gap at rest is noisy. A gap is at Γ. It passes over one filled level for every 20 anions, and up to as many empty ones that are spread over fewer than ten atoms. The optical permittivity is from r²SCAN in VASP.", "check_against_measurements": {"summary": "Barriers for holes were compared with 18 photoemission values from three groups, mostly of simple oxides on GaN. A change of insulator within one group's values was 0.63 eV off, against 1.03 eV for predicting no change, but among the metal oxides alone it was hardly better than predicting no change. Barriers for electrons failed the same check (1.6 eV off, no better than no change), and oxynitrides, the interface's own dipole and the other properties are unchecked.", "properties": {"barrier for holes": {"bar": "missed, with an error in a change of 0.63 eV, where 0.5 was allowed and predicting no change gives 1.03", "least_change_taken_as_resolved": "0.65 eV"}}, "failed": {"barrier for electrons": "an error in a change of 1.63 eV, against a bar of 0.50 and 1.60 for predicting no change"}}, "known_limit": "Against 12 measured cases on GaN and SiC, ten of this method's conduction edges were within about 0.8 eV, as often high as low. MgO's was about 3 eV too low, and that of an oxide of Al and Ti 1.5 eV too high. So a change in the barrier for electrons between insulators was no better than predicting none.", "caveats": ["By our own rule, a cell is partly crystallised if its cations' strongest Bragg peak is over half a perfect crystal's. Glassy ones have 0.15 to 0.4 of it, and some lie between.", "The hybrid's gaps of these glasses can miss those of real films by about 2 eV either way. Silica's is 9.9 eV against a measured 8.9 (Afanas'ev and Stesmans, 2000), and MgO's barriers on GaN are 2.3 eV for holes and 0.1 for electrons, against a measured 1.2 and 2.8 (Supardan and colleagues, 2019)."], "quench_ps": 14.7, "partly_crystallised": false, "gap_ev": {"r2scan": 2.383, "hse06": 3.198, "dielectric_dependent_pbe0": 3.435, "dielectric_dependent_pbe0_with_vibrations": 3.265}, "cations": {"Nb": {"anions_around": 5.333, "median_bond_angstrom": 1.998}, "Sn": {"anions_around": 5.222, "median_bond_angstrom": 2.083}}, "largest_force_left_ev_angstrom": 0.029, "structure_from_learned_potential": {"lattice_angstrom": [[11.569, 0.0, 0.0], [0.0, 11.569, 0.0], [0.0, 0.0, 11.569]], "sites_fractional": [["O", 0.4431, 0.7819, 0.1749], ["O", 0.1036, 0.3203, 0.1061], ["O", 0.9868, 0.9899, 0.5728], ["O", 0.6509, 0.1656, 0.5119], ["N", 0.1008, 0.2707, 0.3885], ["N", 0.0665, 0.707, 0.4931], ["Sn", 0.0784, 0.1344, 0.5083], ["Sn", 0.9697, 0.6222, 0.9295], ["Sn", 0.9004, 0.2663, 0.7157], ["O", 0.9532, 0.4094, 0.6326], ["Sn", 0.2222, 0.3116, 0.274], ["O", 0.2973, 0.1501, 0.2344], ["N", 0.8705, 0.3168, 0.8832], ["Sn", 0.2462, 0.6561, 0.8882], ["Sn", 0.0497, 0.9221, 0.732], ["O", 0.8995, 0.9262, 0.8241], ["Nb", 0.6582, 0.6618, 0.4519], ["O", 0.6992, 0.1296, 0.2476], ["N", 0.3231, 0.3966, 0.1546], ["O", 0.3321, 0.7929, 0.4521], ["Nb", 0.5708, 0.6592, 0.1864], ["Nb", 0.939, 0.3291, 0.3589], ["Nb", 0.3356, 0.7344, 0.3093], ["O", 0.2072, 0.0344, 0.0801], ["N", 0.2871, 0.8057, 0.9706], ["N", 0.8304, 0.9606, 0.396], ["Nb", 0.798, 0.8289, 0.7392], ["O", 0.6837, 0.9042, 0.8631], ["O", 0.0882, 0.7598, 0.811], ["N", 0.493, 0.7047, 0.8618], ["Nb", 0.6397, 0.3514, 0.472], ["O", 0.9396, 0.7892, 0.6514], ["O", 0.451, 0.5606, 0.6346], ["N", 0.2268, 0.8597, 0.2425], ["Sn", 0.057, 0.6289, 0.3405], ["N", 0.1208, 0.6305, 0.022], ["Nb", 0.932, 0.316, 0.0563], ["N", 0.6299, 0.5075, 0.4951], ["O", 0.0232, 0.0407, 0.249], ["Nb", 0.1086, 0.4161, 0.6892], ["N", 0.9593, 0.7609, 0.2782], ["N", 0.3415, 0.4004, 0.3952], ["O", 0.2729, 0.3361, 0.6847], ["Sn", 0.2287, 0.3839, 0.995], ["Sn", 0.3517, 0.4387, 0.5688], ["Nb", 0.1292, 0.6817, 0.6525], ["Nb", 0.6391, 0.2595, 0.177], ["N", 0.1959, 0.0208, 0.4353], ["O", 0.1266, 0.3379, 0.8532], ["N", 0.463, 0.6136, 0.3162], ["Sn", 0.9322, 0.8264, 0.4698], ["O", 0.8353, 0.6759, 0.8311], ["Nb", 0.7109, 0.342, 0.8719], ["Sn", 0.3125, 0.9392, 0.5579], ["O", 0.3133, 0.5005, 0.9067], ["O", 0.8376, 0.69, 0.0456], ["O", 0.2194, 0.6234, 0.2812], ["O", 0.1767, 0.8553, 0.6305], ["N", 0.1381, 0.037, 0.8317], ["O", 0.9506, 0.1525, 0.0228], ["O", 0.8003, 0.3522, 0.4489], ["O", 0.8093, 0.9555, 0.157], ["Sn", 0.2154, 0.1869, 0.7732], ["Nb", 0.4782, 0.7126, 0.6929], ["O", 0.9404, 0.4722, 0.0225], ["O", 0.3179, 0.1015, 0.6532], ["O", 0.5592, 0.5093, 0.1402], ["O", 0.5585, 0.7507, 0.5323], ["O", 0.8057, 0.7035, 0.4903], ["O", 0.7415, 0.3305, 0.0715], ["Nb", 0.6671, 0.6577, 0.8968], ["Sn", 0.4857, 0.1395, 0.5813], ["N", 0.8927, 0.2582, 0.2241], ["O", 0.8185, 0.1229, 0.6962], ["O", 0.693, 0.6944, 0.2842], ["O", 0.4436, 0.0165, 0.4757], ["O", 0.655, 0.1843, 0.9189], ["O", 0.2851, 0.6773, 0.7199], ["Sn", 0.7905, 0.0627, 0.5414], ["O", 0.9863, 0.4794, 0.3145], ["N", 0.074, 0.2243, 0.6609], ["Nb", 0.8875, 0.8124, 0.1395], ["N", 0.5792, 0.3442, 0.3113], ["Sn", 0.1628, 0.791, 0.0897], ["O", 0.5027, 0.2163, 0.1089], ["O", 0.6114, 0.7438, 0.0449], ["O", 0.0671, 0.5566, 0.7785], ["O", 0.4169, 0.8589, 0.6759], ["O", 0.4908, 0.3126, 0.5668], ["Sn", 0.4556, 0.8258, 0.9899], ["Nb", 0.6, 0.0414, 0.8721], ["Sn", 0.0597, 0.0326, 0.9845], ["Nb", 0.1846, 0.0168, 0.272], ["O", 0.7381, 0.9143, 0.6196], ["Nb", 0.4378, 0.4469, 0.27], ["N", 0.1831, 0.522, 0.5856], ["O", 0.5448, 0.0802, 0.7308], ["O", 0.7129, 0.3362, 0.714], ["N", 0.6594, 0.5043, 0.9025], ["O", 0.9118, 0.1645, 0.4415], ["O", 0.6585, 0.7136, 0.7279], ["Nb", 0.8571, 0.0665, 0.2719], ["O", 0.3036, 0.2262, 0.9375], ["Sn", 0.3617, 0.1197, 0.062], ["N", 0.4766, 0.0036, 0.9834], ["N", 0.0138, 0.877, 0.0517]]}, "structure_after_r2scan": {"lattice_angstrom": [[11.196, -0.025, -0.164], [-0.025, 11.883, 0.175], [-0.164, 0.175, 11.488]], "sites_fractional": [["O", 0.4347, 0.7604, 0.1584], ["O", 0.1106, 0.3266, 0.1107], ["O", 0.9996, 0.0335, 0.5737], ["O", 0.645, 0.1594, 0.5144], ["N", 0.0952, 0.2295, 0.3622], ["N", 0.0471, 0.6973, 0.5184], ["Sn", 0.1261, 0.1444, 0.52], ["Sn", 0.9895, 0.6347, 0.9251], ["Sn", 0.8914, 0.294, 0.6791], ["O", 0.9569, 0.4472, 0.6477], ["Sn", 0.2249, 0.3104, 0.2747], ["O", 0.2932, 0.1437, 0.2293], ["N", 0.8676, 0.3241, 0.8591], ["Sn", 0.2947, 0.6532, 0.9129], ["Sn", 0.0497, 0.9361, 0.7173], ["O", 0.909, 0.948, 0.83], ["Nb", 0.6317, 0.6326, 0.4471], ["O", 0.7145, 0.1193, 0.209], ["N", 0.3433, 0.3919, 0.1699], ["O", 0.3297, 0.7791, 0.447], ["Nb", 0.5754, 0.652, 0.1837], ["Nb", 0.9348, 0.31, 0.3528], ["Nb", 0.3285, 0.7276, 0.3006], ["O", 0.1937, 0.0262, 0.0705], ["N", 0.2975, 0.8239, 0.9454], ["N", 0.8134, 0.9376, 0.4155], ["Nb", 0.7797, 0.86, 0.7506], ["O", 0.6836, 0.9289, 0.8799], ["O", 0.0706, 0.7713, 0.791], ["N", 0.4961, 0.6996, 0.8796], ["Nb", 0.648, 0.3316, 0.4858], ["O", 0.9024, 0.8431, 0.6362], ["O", 0.4648, 0.5528, 0.6611], ["N", 0.2308, 0.8612, 0.2369], ["Sn", 0.0584, 0.6087, 0.3745], ["N", 0.1428, 0.6514, 0.0236], ["Nb", 0.9322, 0.3264, 0.037], ["N", 0.5813, 0.4791, 0.4722], ["O", 0.0043, 0.0219, 0.2403], ["Nb", 0.1183, 0.4318, 0.6978], ["N", 0.953, 0.7321, 0.2904], ["N", 0.3396, 0.3929, 0.4029], ["O", 0.2863, 0.3437, 0.7047], ["Sn", 0.2467, 0.3775, 0.0051], ["Sn", 0.367, 0.4365, 0.5773], ["Nb", 0.1423, 0.6899, 0.6662], ["Nb", 0.6557, 0.2618, 0.1664], ["N", 0.1979, 0.0086, 0.4258], ["O", 0.1305, 0.3442, 0.8646], ["N", 0.4707, 0.6146, 0.3194], ["Sn", 0.8977, 0.7894, 0.4655], ["O", 0.8464, 0.7041, 0.8365], ["Nb", 0.7077, 0.3549, 0.8491], ["Sn", 0.3173, 0.9214, 0.5397], ["O", 0.3345, 0.4939, 0.9205], ["O", 0.8366, 0.6667, 0.0469], ["O", 0.2121, 0.6183, 0.2924], ["O", 0.179, 0.8581, 0.6283], ["N", 0.1298, 0.0505, 0.8264], ["O", 0.9476, 0.163, 0.0203], ["O", 0.8194, 0.3394, 0.4801], ["O", 0.7883, 0.907, 0.1792], ["Sn", 0.2055, 0.2015, 0.7795], ["Nb", 0.4813, 0.7072, 0.7008], ["O", 0.956, 0.4769, 0.9988], ["O", 0.2847, 0.1198, 0.6242], ["O", 0.5697, 0.5023, 0.1513], ["O", 0.5531, 0.7272, 0.5361], ["O", 0.7872, 0.6603, 0.501], ["O", 0.7342, 0.3344, 0.0365], ["Nb", 0.6876, 0.6611, 0.9089], ["Sn", 0.4761, 0.1333, 0.5817], ["N", 0.8725, 0.3084, 0.2052], ["O", 0.8218, 0.1439, 0.6861], ["O", 0.6962, 0.6863, 0.2903], ["O", 0.4494, 0.0124, 0.4758], ["O", 0.6363, 0.2029, 0.8875], ["O", 0.3004, 0.68, 0.7345], ["Sn", 0.8018, 0.0594, 0.5437], ["O", 0.0137, 0.4543, 0.3524], ["N", 0.0747, 0.2584, 0.646], ["Nb", 0.8839, 0.786, 0.1454], ["N", 0.6002, 0.3231, 0.3152], ["Sn", 0.1735, 0.8195, 0.0679], ["O", 0.5116, 0.2149, 0.1086], ["O", 0.6286, 0.7505, 0.0547], ["O", 0.0869, 0.5705, 0.7875], ["O", 0.4242, 0.8507, 0.6671], ["O", 0.491, 0.2995, 0.5775], ["Sn", 0.4715, 0.8358, 0.9909], ["Nb", 0.5868, 0.0576, 0.8757], ["Sn", 0.0249, 0.0277, 0.9667], ["Nb", 0.1755, 0.0135, 0.2653], ["O", 0.6999, 0.9502, 0.6426], ["Nb", 0.4633, 0.4401, 0.2943], ["N", 0.1985, 0.5267, 0.5897], ["O", 0.4936, 0.0713, 0.7429], ["O", 0.7057, 0.3532, 0.6817], ["N", 0.6779, 0.5143, 0.8907], ["O", 0.8715, 0.1495, 0.3979], ["O", 0.6589, 0.7374, 0.7435], ["Nb", 0.8417, 0.0295, 0.2791], ["O", 0.3104, 0.2247, 0.9427], ["Sn", 0.3591, 0.1137, 0.0683], ["N", 0.4848, 0.0089, 0.0024], ["N", 0.9994, 0.8704, 0.0511]]}, "run_times": ["r²SCAN and HSE06 on the channel's crystal in our DFT code (4 atoms): 11 s on 16 vCPUs (Intel Xeon).", "melt, quench and vibrations of the glass with PET-MAD, 6 runs (106 atoms): 1,125 to 1,797 s each on 4 vCPUs (AMD EPYC, Intel Xeon).", "r²SCAN relaxation of the glass in our DFT code, 6 runs (106 atoms): 286 to 927 s each on 16 vCPUs (AMD EPYC, Intel Xeon).", "levels of the glass in our DFT code, once with HSE06 and twice with dielectric-dependent PBE0, 6 runs (106 atoms): 272 to 722 s each on 16 vCPUs (AMD EPYC, Intel Xeon).", "melt and quench of the insulator on the channel with PET-MAD, 10 runs (288 atoms): 633 to 1,055 s each on 16 vCPUs (AMD EPYC, Intel Xeon).", "r²SCAN relaxation of the stack in our DFT code, 10 runs (378 atoms): 622 to 1,658 s each on 16 vCPUs (AMD EPYC, Intel Xeon)."]}